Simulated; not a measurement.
{"formula": "C2H8CdCl3N", "space_group": "P2_1/c", "property": "electric field gradients and quadrupole couplings", "method": {"name": "r²SCAN+rVV10", "program": "dft", "known_error": "In our tests on 74 crystals, 83 quadrupole couplings of various elements lay typically 10% from the measured ones, and within 25% four times in five, though small ones can be far off."}, "notes": ["The gradients are for atoms at rest. Vzz is the tensor's principal value of largest size. A coupling is the size of eQVzz/h, for the isotope's tabulated quadrupole moment Q (Stone, IAEA, INDC(NDS)-0833, 2021). A site's number counts its element's sites in the structure's order.", "Our tests had no ²H, and no ¹⁴N in a molecule. Where water or a CH₃, NH₃ or NH₄ group turns, a measured coupling is an average, and can be far smaller.", "The remaining notes are on the crystal's structure and ground state.", "The gap in r²SCAN+rVV10 is typically 20 to 30% too narrow, by our tests."], "caution": "Some of these results are doubtful; see the notes after them.", "values": {"sites": {"N": {"Vzz_1e21_V_per_m2": -1.35, "asymmetry": 1.0, "isotope": "14N", "quadrupole_coupling_size_MHz": 0.667, "highest_NQR_line_MHz": 0.667}, "H1": {"Vzz_1e21_V_per_m2": 2.81, "asymmetry": 0.08, "isotope": "2H", "quadrupole_coupling_size_MHz": 0.194, "highest_NQR_line_MHz": 0.149}, "H2": {"Vzz_1e21_V_per_m2": 3.01, "asymmetry": 0.0, "isotope": "2H", "quadrupole_coupling_size_MHz": 0.208, "highest_NQR_line_MHz": 0.156}, "H3": {"Vzz_1e21_V_per_m2": 2.73, "asymmetry": 0.08, "isotope": "2H", "quadrupole_coupling_size_MHz": 0.189, "highest_NQR_line_MHz": 0.145}, "H4": {"Vzz_1e21_V_per_m2": 2.97, "asymmetry": 0.02, "isotope": "2H", "quadrupole_coupling_size_MHz": 0.205, "highest_NQR_line_MHz": 0.155}, "H5": {"Vzz_1e21_V_per_m2": 2.75, "asymmetry": 0.09, "isotope": "2H", "quadrupole_coupling_size_MHz": 0.19, "highest_NQR_line_MHz": 0.147}, "H6": {"Vzz_1e21_V_per_m2": 2.76, "asymmetry": 0.08, "isotope": "2H", "quadrupole_coupling_size_MHz": 0.19, "highest_NQR_line_MHz": 0.147}, "H7": {"Vzz_1e21_V_per_m2": 2.76, "asymmetry": 0.07, "isotope": "2H", "quadrupole_coupling_size_MHz": 0.191, "highest_NQR_line_MHz": 0.146}, "H8": {"Vzz_1e21_V_per_m2": 2.72, "asymmetry": 0.08, "isotope": "2H", "quadrupole_coupling_size_MHz": 0.188, "highest_NQR_line_MHz": 0.145}, "Cd": {"Vzz_1e21_V_per_m2": 3.47, "asymmetry": 0.61}, "C1": {"Vzz_1e21_V_per_m2": 4.21, "asymmetry": 0.01}, "C2": {"Vzz_1e21_V_per_m2": 4.15, "asymmetry": 0.04}, "Cl1": {"Vzz_1e21_V_per_m2": -6.38, "asymmetry": 0.24, "Vzz_axis": "at 77° to the line to its nearest atom, an H", "isotope": "35Cl", "quadrupole_coupling_size_MHz": 12.6, "highest_NQR_line_MHz": 6.36}, "Cl2": {"Vzz_1e21_V_per_m2": -7.32, "asymmetry": 0.37, "Vzz_axis": "towards a neighbouring H", "isotope": "35Cl", "quadrupole_coupling_size_MHz": 14.5, "highest_NQR_line_MHz": 7.39}, "Cl3": {"Vzz_1e21_V_per_m2": -6.28, "asymmetry": 0.33, "Vzz_axis": "at 16° to the line to its nearest atom, an H", "isotope": "35Cl", "quadrupole_coupling_size_MHz": 12.4, "highest_NQR_line_MHz": 6.31}}}, "structure": {"cell": {"a": 8.474, "b": 13.033, "c": 6.676, "beta": 98.38}, "sites": [["N", "4e", 0.2227, 0.0567, 0.1819], ["H", "4e", 0.1133, 0.035, 0.4412], ["H", "4e", 0.1183, 0.0769, 0.0921], ["H", "4e", 0.1895, 0.1606, 0.412], ["H", "4e", 0.2368, 0.5211, 0.6659], ["H", "4e", 0.3232, 0.0568, 0.4879], ["H", "4e", 0.3435, 0.1926, 0.129], ["H", "4e", 0.3569, 0.0925, 0.9494], ["H", "4e", 0.4683, 0.0847, 0.1979], ["Cd", "4e", 0.2003, 0.7414, 0.0234], ["C", "4e", 0.2114, 0.0789, 0.3973], ["C", "4e", 0.3577, 0.1105, 0.1085], ["Cl", "4e", 0.0126, 0.1677, 0.7789], ["Cl", "4e", 0.1949, 0.5963, 0.2878], ["Cl", "4e", 0.4035, 0.6615, 0.8088]], "relaxed_in": "r²SCAN+rVV10", "starting_structure": "a calculated one from the Materials Project"}, "ground_state": {"method": "r²SCAN+rVV10", "program": "dft", "energy_above_hull_meV_per_atom": 62, "magnetic_order": "none"}, "notes_on_the_results": {"notes": ["By Löwdin's projections, Cl1's p orbital along the axis of Vzz holds 1.96 electrons, and the two across it 1.87 each on average; Cl2's p orbital along the axis of Vzz holds 1.96 electrons, and the two across it 1.87 each on average; Cl3's p orbital along the axis of Vzz holds 1.94 electrons, and the two across it 1.87 each on average. These counts move charge from anions to cations, so they compare only between sites with like neighbours, and to about 0.03 electron. In our tests an imbalance of under 0.2 electron followed the gradient poorly.", "Where the asymmetry is near 1, Vzz's sign and axis say little."]}, "run_times": {"this_property": ["r²SCAN+rVV10 single point with electric field gradients (60 atoms, 60 k-points): 22 s on 16 vCPUs (AMD EPYC).", "r²SCAN+rVV10 single point (60 atoms, 60 k-points): 37 s on 16 vCPUs (AMD EPYC).", "Together these used 16 vCPU-minutes."]}}